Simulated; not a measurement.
{"title": "Al in place of In, by its depth in InAs(110)", "sort": "surface segregation", "process": "epitaxy on InAs from the vapour, or its doping, pretreatment or contamination", "equation": "Al (deep) + In (shallow) → Al (shallow) + In (deep)", "surface": "InAs(110): unreconstructed, and the face of cleavage rather than the usual one of growth. It is clean.", "series": [{"series": "surface segregation, as the crystal changes (dopant: Al; its sublattice: cation sites; face: (110); cover: none)", "what_changes": "the crystal", "here": "InAs"}, {"series": "surface segregation, as the dopant changes (its sublattice: cation sites; crystal: InAs; face: (110); cover: none)", "what_changes": "the dopant", "here": "Al"}, {"series": "surface segregation, as the face changes (dopant: Al; its sublattice: cation sites; crystal: InAs; cover: none)", "what_changes": "the face", "here": "(110)"}], "method": {"slab": "The slab has 9 atomic layers, and was built at the bulk's r²SCAN+rVV10 lattice constants. Its lowest layer is held, as is the underside's ending of H. The top's reconstruction and cover were chosen, and weren't tested against others. The dopant was relaxed from the lattice's sites. No other form, such as an interstitial, was searched for. For this record DFT relaxed all but the 24 held atoms of the slab's 120 (AlIn₅₃As₅₄H₁₂), in a periodic cell of 12.90 by 12.17 Å at 90° (1.57 nm²) that is 32.5 Å high.", "dft": "Plane-wave PAW DFT in our DFT code, with a cutoff of 510 eV (around which the plane waves fade out), a 2×2 mesh of k-points shifted from Γ by 0.5 and 0.5 of a step, Gaussian smearing of 0.02 eV and a dipole correction. Structures were converged on r²SCAN+rVV10's own forces, to 0.03 eV/Å unless a doubt says otherwise, by our optimiser, in which a learned potential only chooses the next point. Each energy is then a single point with a search for lower electronic states, magnetic ones included. The values in HSE06-D3(BJ), rev-vdW-DF2, RPBE and ωB97M-V are such single points on r²SCAN+rVV10's structures, and not those methods' own minima or saddles. RPBE has no dispersion term, so can put a state that dispersion binds, as it does a large adsorbed molecule, far too high.", "search": "Each slab was relaxed by DFT from the built lattice, with no search for rebuilt forms, so a lower form may exist."}, "known_errors": ["This sort of step missed our check against measurements. Against 6 measured segregation enthalpies on Si(001) and Ge(001), r²SCAN+rVV10 was off by 0.29 eV on average (53% of their mean size), and too low in 4. On the same structures the error was 0.30 eV (53%) in HSE06-D3(BJ), 0.26 eV (47%) in rev-vdW-DF2, 0.28 eV (51%) in RPBE. Of 9 differences over 0.3 eV between those cases, r²SCAN+rVV10 had the right sign in 8, and was off by 0.39 eV (72%) on average. The references are all one laboratory's, from growth that may not have reached equilibrium, and no compound was checked.", "On our structures, mostly of non-metals, VASP's single points repeated 133 of r²SCAN+rVV10's barriers to 0.008 eV on average (1% of their mean size), and 159 reaction energies to 0.012 eV (1%). A finer k-mesh moved such values by under 0.01 eV on average (under 1%), and by 0.17 eV at most.", "Segregation energies can depend more on the k-mesh than that average, where the dopant gives a carrier. A dopant can also give its carrier to the surface's own states, and its energy then needn't have levelled off by the deep reference's layer.", "Energies are electronic ones, extrapolated to no smearing, with no zero-point, thermal or entropy terms and no spin–orbit coupling. They hold for this slab and coverage, and the slab's size wasn't varied for this case."], "values": [{"quantity": "segregation energy to the top atomic layer", "definition": "The neutral slab's energy with the Al atom there, less that with it in the sixth atomic layer, so it's negative where the shallower site is favoured. There is one Al atom to 157 Å² of the face, so neither state is the dilute bulk's.", "eV": {"r²SCAN+rVV10": 0.28, "HSE06-D3(BJ)": 0.29, "rev-vdW-DF2": 0.31, "RPBE": 0.32, "ωB97M-V": 0.27}, "agreement": "The slab's 4 methods with dispersion agree on the sign, and span 0.04 eV, or 14% of r²SCAN+rVV10's value. RPBE, without dispersion, has the same sign as r²SCAN+rVV10."}, {"quantity": "segregation energy to the second atomic layer", "definition": "As for the value before, at this site.", "eV": {"r²SCAN+rVV10": -0.01, "HSE06-D3(BJ)": -0.03, "rev-vdW-DF2": 0.02, "RPBE": 0.01, "ωB97M-V": -0.02}, "agreement": "The slab's 4 methods with dispersion lie on both sides of zero, and span 0.05 eV."}, {"quantity": "segregation energy to the third atomic layer", "definition": "As for the value before, at this site.", "eV": {"r²SCAN+rVV10": 0.0, "HSE06-D3(BJ)": -0.01, "rev-vdW-DF2": -0.01, "RPBE": -0.02, "ωB97M-V": 0.0}, "agreement": "The slab's 4 methods with dispersion span 0.01 eV."}, {"quantity": "segregation energy to the fourth atomic layer", "definition": "As for the value before, at this site.", "eV": {"r²SCAN+rVV10": 0.0, "HSE06-D3(BJ)": -0.01, "rev-vdW-DF2": 0.0, "RPBE": 0.0, "ωB97M-V": 0.0}, "agreement": "The slab's 4 methods with dispersion span 0.01 eV."}], "states": {"about": "All of these are r²SCAN+rVV10's, unless a key names another method. An atom's number is its place in the cell, and a bonded neighbour is any atom within about 1.3 times the sum of the covalent radii, which at a saddle can be a mere contact. A slab's gap and edges are those of the whole thin slab at its k-points, surface states and underside included, so they aren't the material's own. Those points omit Γ, so they can overstate even the slab's gap, and serve only to compare states. The dipole is the whole cell's, and is positive where its positive end is on top.", "each": [{"state": "Al in the top atomic layer", "formula": "AlIn₅₃As₅₄H₁₂", "forms_relaxed_by_dft": 1, "bonded_neighbours_Å": {"Al8": "As20 2.43, As5 2.44, As4 2.44"}, "bader_charges_e": {"Al8": 1.92}, "gap_eV": {"r²SCAN+rVV10": 1.56, "HSE06-D3(BJ)": 1.88}, "band_edges_from_the_vacuum_eV": {"r²SCAN+rVV10": {"highest_filled": -5.28, "lowest_empty": -3.72}, "HSE06-D3(BJ)": {"highest_filled": -5.42, "lowest_empty": -3.54}}, "dipole_e_Å": 0.08, "positions_Å": "As4 2.30 4.39 24.80; As5 6.30 4.39 24.80; Al8 4.30 5.56 24.03; As20 4.30 7.45 22.50"}, {"state": "Al in the second atomic layer", "formula": "AlIn₅₃As₅₄H₁₂", "forms_relaxed_by_dft": 1, "bonded_neighbours_Å": {"Al16": "As4 2.46, As13 2.49, As14 2.49, As28 2.50"}, "bader_charges_e": {"Al16": 2.05}, "gap_eV": {"r²SCAN+rVV10": 1.58, "HSE06-D3(BJ)": 1.89}, "band_edges_from_the_vacuum_eV": {"r²SCAN+rVV10": {"highest_filled": -5.28, "lowest_empty": -3.7}, "HSE06-D3(BJ)": {"highest_filled": -5.41, "lowest_empty": -3.52}}, "dipole_e_Å": 0.1, "positions_Å": "As4 2.15 4.11 24.65; As13 0.11 1.52 22.39; As14 4.19 1.52 22.39; Al16 2.15 2.94 22.48; As28 2.15 4.37 20.43"}, {"state": "Al in the third atomic layer", "formula": "AlIn₅₃As₅₄H₁₂", "forms_relaxed_by_dft": 1, "bonded_neighbours_Å": {"Al32": "As44 2.47, As20 2.48, As28 2.49, As29 2.49"}, "bader_charges_e": {"Al32": 2.06}, "gap_eV": {"r²SCAN+rVV10": 1.59, "HSE06-D3(BJ)": 1.9}, "band_edges_from_the_vacuum_eV": {"r²SCAN+rVV10": {"highest_filled": -5.28, "lowest_empty": -3.69}, "HSE06-D3(BJ)": {"highest_filled": -5.41, "lowest_empty": -3.51}}, "dipole_e_Å": 0.1, "positions_Å": "As20 4.30 7.44 22.26; As28 2.27 4.53 20.33; As29 6.33 4.53 20.33; Al32 4.30 5.97 20.25; As44 4.30 7.41 18.25"}, {"state": "Al in the fourth atomic layer", "formula": "AlIn₅₃As₅₄H₁₂", "forms_relaxed_by_dft": 1, "bonded_neighbours_Å": {"Al40": "As28 2.48, As52 2.49, As38 2.49, As37 2.49"}, "bader_charges_e": {"Al40": 2.07}, "gap_eV": {"r²SCAN+rVV10": 1.59, "HSE06-D3(BJ)": 1.91}, "band_edges_from_the_vacuum_eV": {"r²SCAN+rVV10": {"highest_filled": -5.28, "lowest_empty": -3.68}, "HSE06-D3(BJ)": {"highest_filled": -5.41, "lowest_empty": -3.5}}, "dipole_e_Å": 0.1, "positions_Å": "As28 2.15 4.35 20.20; As37 0.12 1.51 18.14; As38 4.19 1.51 18.13; Al40 2.15 2.94 18.16; As52 2.15 4.36 16.12"}, {"state": "Al in the sixth atomic layer", "formula": "AlIn₅₃As₅₄H₁₂", "forms_relaxed_by_dft": 1, "bonded_neighbours_Å": {"Al64": "As61 2.49, As62 2.49, As52 2.49, As76 2.49"}, "bader_charges_e": {"Al64": 2.07}, "gap_eV": {"r²SCAN+rVV10": 1.59, "HSE06-D3(BJ)": 1.91}, "band_edges_from_the_vacuum_eV": {"r²SCAN+rVV10": {"highest_filled": -5.28, "lowest_empty": -3.68}, "HSE06-D3(BJ)": {"highest_filled": -5.41, "lowest_empty": -3.5}}, "dipole_e_Å": 0.1, "positions_Å": "As52 2.15 4.36 15.87; As61 0.11 1.51 13.86; As62 4.19 1.51 13.86; Al64 2.15 2.93 13.83; As76 2.15 4.36 11.79"}]}, "run_times": ["r²SCAN+rVV10 relaxation in our DFT code, with the learned potential PET-MAD choosing the steps, 5 runs (120 atoms): 235 to 493 s each on 16 vCPUs (AMD EPYC, Intel Xeon).", "r²SCAN+rVV10 single point in our DFT code, with a search for lower electronic states, 5 runs (120 atoms): 257 to 490 s each on 16 vCPUs (AMD EPYC, AMD EPYC 9755, Intel Xeon 6975P-C).", "rev-vdW-DF2 single point in our DFT code, with a search for lower electronic states, 5 runs (120 atoms): 187 to 437 s each on 16 vCPUs (AMD EPYC, Intel Xeon).", "RPBE single point in our DFT code, with a search for lower electronic states, 5 runs (120 atoms): 157 to 569 s each on 16 vCPUs (AMD EPYC, Intel Xeon).", "HSE06-D3(BJ) single point in our DFT code, with a search for lower electronic states, 5 runs (120 atoms): 41 to 46 s each on one H100.", "ωB97M-V single point in our DFT code, with a search for lower electronic states, 5 runs (120 atoms): 137 to 150 s each on one H100."]}